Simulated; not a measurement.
{"formula": "Y2Au3Si2", "space_group": "C2/m", "property": "electric field gradients and quadrupole couplings", "method": {"name": "r²SCAN", "program": "dft", "known_error": "These runs use's own PAW data, which differ from the ground state's."}, "notes": ["The gradients are for atoms at rest. Vzz is the tensor's principal value of largest size. A coupling is the size of eQVzz/h, for the isotope's tabulated quadrupole moment Q (Stone, IAEA, INDC(NDS)-0833, 2021). A site's number counts its element's sites in the structure's order.", "Spin–orbit coupling is left out, which can move the gradients at and beside Au. In our tests it moved some heavy elements' by next to nothing, and Bi's in Bi₂Se₃ by over half."], "caution": "Some of these results are doubtful; see the notes after them.", "structure": {"cell": {"a": 10.317, "b": 4.027, "c": 7.196, "beta": 115.33}, "sites": [["Y", "4i", 0.3604, 0, 0.2241], ["Au", "2a", 0, 0, 0], ["Au", "4i", 0.1223, 0, 0.4454], ["Si", "4i", 0.353, 0, 0.8]], "relaxed_in": "r²SCAN", "starting_structure": "a calculated one from the Alexandria database"}, "values": {"sites": {"Y": {"Vzz_1e21_V_per_m2": -1.36, "asymmetry": 0.64}, "Au1": {"Vzz_1e21_V_per_m2": 10.4, "asymmetry": 0.12, "Vzz_axis": "at 58° to its shortest bond (to Si)", "isotope": "197Au", "quadrupole_coupling_size_MHz": 138, "highest_NQR_line_MHz": 69.2}, "Au2": {"Vzz_1e21_V_per_m2": 9.11, "asymmetry": 0.62, "Vzz_axis": "along b", "isotope": "197Au", "quadrupole_coupling_size_MHz": 120, "highest_NQR_line_MHz": 64.0}, "Si": {"Vzz_1e21_V_per_m2": -3.83, "asymmetry": 0.61}}}, "ground_state": {"method": "r²SCAN", "program": "dft", "energy_above_hull_meV_per_atom": 113, "magnetic_order": "none"}, "notes_on_the_results": {"notes": ["By Löwdin's projections in the DFT code, Au1's d orbitals hold 9.50 electrons, and dxy + dx²−y² − (dxz + dyz)/2 − dz² is −0.02, with z along the axis of Vzz; Au2's d orbitals hold 9.60 electrons, and dxy + dx²−y² − (dxz + dyz)/2 − dz² is 0.00, with z along the axis of Vzz. These counts move charge from anions to cations, so they compare only between sites with like neighbours, and to about 0.03 electron. A positive imbalance makes Vzz more positive, but uneven p orbitals, which aren't counted, often outweigh it.", "The gradient at Au1 and Au2 is less sure than the known error says. Those of linear gold(I) were 11 to 38% too small, and those of square-planar gold(III) up to 1.9 mm/s off, most of all where the measured one is near zero.", "At Y and Si, a coarser mesh of k-points may change the gradient by up to a quarter, or by 0.04 × 10²¹ V/m² where it is small."]}, "run_times": {"this_property": ["r²SCAN single point with electric field gradients (7 atoms, 2,916 k-points): 52 s on 16 vCPUs (Intel Xeon).", "r²SCAN single point with electric field gradients on a coarser k-mesh as a check (7 atoms, 1,470 k-points): 2.0 min on 4 vCPUs (Intel Xeon).", "r²SCAN single point (7 atoms, 735 k-points): 7 s on 16 vCPUs (AMD EPYC).", "Together these used 24 vCPU-minutes."]}}